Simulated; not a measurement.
{"reaction": "Ru(CO)4(PEt3) → Ru(CO)3(PEt3) + CO", "what": "Loss of CO from tetracarbonyl(triethylphosphine)ruthenium as a neutral molecule, in the gas", "ligands": {"CO": "carbonyl", "PEt3": "triethylphosphine"}, "about": "Each species is calculated as one uncharged molecule in vacuum, in its lowest form found, whatever its form in a real solid, liquid or vapour. Molecules are chosen to fill series, and some have never been made.", "series": ["Loss of CO from Ru(CO)4Z (Z neutral) as a neutral molecule, in the gas"], "method": {"program": "The DFT code, in Gaussian basis sets, with all electrons and scalar relativity (X2C).", "structures": "Shapes, conformers and spins were searched with the learned potential OrbMol-v2. The lowest few of each spin were then relaxed in PBE0-D3(BJ), which also gave the harmonic vibrations. That used x2c-TZVPPall on C and H, and the energies' basis on other atoms.", "energies": "Single points on those structures, each with a search for lower electronic states, in x2c-TZVPPall (quadruple zeta from K on) with added diffuse functions, and with no counterpoise correction. Open shells are unrestricted, and so is a singlet where that lowers it. Each species has the spin that is lowest in ωB97M-V, which is the main method. ωB97M(2) is a double hybrid. Its second-order term can fail badly for a partly filled d shell, above all in the first row.", "CCSD(T)": "On restricted Hartree–Fock orbitals, in x2c-TZVPPall, plus MP2's change on going to x2c-QZVPPall with added diffuse functions. Hf to Hg instead have cc-pwCVTZ-PP and cc-pwCVQZ-PP, with core potentials. The valence is correlated, with any shells just under it, and the rest is frozen. It isn't extrapolated to a complete basis.", "thermal_terms": "An ideal gas at 1 bar, of rigid rotors with PBE0-D3(BJ)'s unscaled harmonic vibrations. The entropy of modes under about 100 cm⁻¹ is damped by Grimme's formula. Only one conformer counts, so entropies and free energies of floppy molecules are rough. All the methods share these terms, and the spin–orbit shift.", "charges_and_bond_orders": "Intrinsic charges and spin populations come from the DFT code's own form of intrinsic atomic orbitals, and bond orders are Wiberg–Mayer indices in similar orbitals.", "spin_orbit_coupling": "Its shift is that of self-consistent two-component PBE0, in a triple-zeta basis with spin–orbit core potentials on heavy atoms. A light degenerate radical has its first-order lowering instead, and a free F, Cl or Br atom has its hydride's shift plus that lowering (an atom's from the DFT code's built-in PBE atom)."}, "check_against_measurements": "On 25 measured binding enthalpies of neutral ligands (mostly CO on transition metals, and amines and ethers on group 13), ωB97M-V is off by a mean of 13 kJ/mol (12%), and misses the marks that were set beforehand. Its changes between like molecules are 52% off, and 23 of the 27 clear ones have the right sign. The other methods' mean errors are PBE0-D3(BJ) 14% (a miss), r²SCAN-D4 17% (a miss), ωB97M(2) 27% (a miss), CCSD(T) 9.9% on 18. CCSD(T)'s leaves out 2 cases with a free Cu atom or opposed spins, withheld by a rule made after this check showed that such values can be far off.", "check_of_the_search": "Of 139 random reactions that were searched again, with 2.5 times the effort and other random starts, 0 of 263 species and 2 of 32 saddles came out over 4 kJ/mol lower. The largest fall in a barrier was 41 kJ/mol (13%). The reaction enthalpies moved by a mean of 0.1 kJ/mol (0.04%). That leaves out 1 whose repeat hadn't ended.", "products_less_reactants": {"enthalpy_at_298_K_kJ_per_mol": {"ωB97M-V": 140.2, "PBE0-D3(BJ)": 155.2, "r²SCAN-D4": 160.3, "ωB97M(2)": 150.0, "CCSD(T)": 135.9}, "agreement": "The 5 values agree on its sign. They span 24 kJ/mol, or 17% of ωB97M-V's.", "its_parts_kJ_per_mol": {"ωB97M-V electronic energy": 146.9, "spin–orbit shift": -0.1, "PBE0-D3(BJ) zero-point energy": -9.7, "heating to 298 K": 3.1}, "PBE0-D3(BJ)_entropy_at_298_K_J_per_mol_K": 163, "ωB97M-V_Gibbs_energy_at_1_bar_kJ_per_mol": {"298 K": 91, "500 K": 58, "700 K": 26}, "D3(BJ)_dispersion's_part_of_PBE0's_value_kJ_per_mol": 15.5}, "the_broken_bond_in_PBE0-D3(BJ)": {"ligand": "CO", "distances_Å": {"Ru–C": 1.923}, "bond_order": 0.83, "relaxed_force_constant_N_per_m": 255, "ligand's_intrinsic_charge_e": -0.24, "ligand's_Bader_charge_e": -0.26, "electronic_energy_to_part_the_unrelaxed_fragments_kJ_per_mol": 204, "their_relaxation_afterwards_kJ_per_mol": {"the rest": -39, "the ligand": -3}}, "ceilings_on_the_rate": {"method": "A rough ceiling, as no path was searched: the equilibrium constant, times the rate at which the two products would rejoin if every collision of hard spheres 5 Å across did so, and at most kT/h. A barrier to rejoining, a change of spin or the need to line up makes the real rate lower, perhaps by powers of ten. It's the forward rate alone, in the high-pressure limit, so a small molecule at a reactor's pressure can be far slower, and a surface far faster. The rates aren't checked against measurements, and an error of 10 kJ/mol changes one 8-fold at 300 °C. The methods share their entropies, whose error can be tenfold too, and isn't in the spread.", "200 °C": {"log10_of_the_rate_per_s": {"ωB97M-V": 3.0, "PBE0-D3(BJ)": 1.3, "r²SCAN-D4": 0.8, "ωB97M(2)": 1.9, "CCSD(T)": 3.4}, "spread_across_methods_in_powers_of_ten": 2.7, "in_ωB97M-V": {"set_by": "the products' parting", "ΔH_kJ_per_mol": 139, "log10_of_the_prefactor_of_exp(−ΔH/RT)_per_s": 18.3}}, "300 °C": {"log10_of_the_rate_per_s": {"ωB97M-V": 5.6, "PBE0-D3(BJ)": 4.3, "r²SCAN-D4": 3.8, "ωB97M(2)": 4.7, "CCSD(T)": 6.0}, "spread_across_methods_in_powers_of_ten": 2.2, "in_ωB97M-V": {"set_by": "the products' parting", "ΔH_kJ_per_mol": 138, "log10_of_the_prefactor_of_exp(−ΔH/RT)_per_s": 18.2}}, "400 °C": {"log10_of_the_rate_per_s": {"ωB97M-V": 7.5, "PBE0-D3(BJ)": 6.3, "r²SCAN-D4": 5.9, "ωB97M(2)": 6.7, "CCSD(T)": 7.8}, "spread_across_methods_in_powers_of_ten": 1.9, "in_ωB97M-V": {"set_by": "the products' parting", "ΔH_kJ_per_mol": 137, "log10_of_the_prefactor_of_exp(−ΔH/RT)_per_s": 18.1}}}, "species": [{"species": "Ru(CO)4(PEt3)", "name": "tetracarbonyl(triethylphosphine)ruthenium", "formula": "C10H15O4PRu", "spin": "singlet", "spins_tried": ["singlet", "triplet"], "starts_relaxed": {"by the learned potential": 38, "by DFT, until clearly higher": 5}, "in_PBE0-D3(BJ)": {"bonds_to_the_centre": [{"ligand": "CO", "count": 4, "distances_Å": {"Ru–C": 1.92}, "bond_order": 0.84, "relaxed_force_constant_N_per_m": 258, "ligand's_intrinsic_charge_e": -0.24}, {"ligand": "PEt3", "count": 1, "distances_Å": {"Ru–P": 2.367}, "bond_order": 0.51, "relaxed_force_constant_N_per_m": 169, "ligand's_intrinsic_charge_e": 0.38}], "angles_degrees": {"C–Ru–C": [92, 119, 122], "C–Ru–P": [87, 88, 89, 178]}, "centre's_charge_e": {"intrinsic": 0.43, "Bader": 0.59}, "dipole_moment_D": 5.7, "highest_filled_level_eV": -6.16, "orbital_gap_eV": 5.49, "zero_point_energy_kJ_per_mol": 616.6, "entropy_at_298_K_J_per_mol_K": 626, "strongest_harmonic_infrared_bands_[cm⁻¹,km/mol]": [[586, 313], [2044, 2513], [2081, 290], [2154, 619], [3058, 82]], "atoms_Å": "Ru 0.000 0.000 0.000; C 0.804 -1.493 -0.903; O 1.280 -2.373 -1.460; C -1.553 -0.196 1.112; O -2.493 -0.313 1.758; C 1.177 -0.201 1.501; O 1.871 -0.324 2.394; C 0.657 1.767 -0.378; O 1.051 2.819 -0.601; C -2.481 -2.432 -1.686; C -2.893 -0.975 -1.816; P -1.492 0.200 -1.827; C -0.755 -0.050 -3.480; C 0.374 0.914 -3.799; C -2.305 1.837 -1.914; C -3.241 2.079 -3.085; H -1.850 -2.751 -2.517; H -1.925 -2.598 -0.763; H -3.362 -3.074 -1.676; H -3.472 -0.815 -2.729; H -3.529 -0.684 -0.975; H -1.559 0.020 -4.218; H -0.392 -1.080 -3.503; H 1.184 0.817 -3.076; H 0.780 0.711 -4.791; H 0.037 1.952 -3.785; H -2.827 1.946 -0.959; H -1.504 2.578 -1.897; H -4.066 1.365 -3.107; H -2.718 2.018 -4.040; H -3.677 3.077 -3.017"}}, {"species": "Ru(CO)3(PEt3)", "name": "tricarbonyl(triethylphosphine)ruthenium", "formula": "C9H15O3PRu", "spin": "singlet", "spins_tried": ["singlet", "triplet"], "starts_relaxed": {"by the learned potential": 38, "by DFT, until clearly higher": 6}, "in_PBE0-D3(BJ)": {"bonds_to_the_centre": [{"ligand": "CO", "count": 2, "distances_Å": {"Ru–C": 1.887}, "bond_order": 1.03, "relaxed_force_constant_N_per_m": 275, "ligand's_intrinsic_charge_e": -0.2}, {"ligand": "CO", "count": 1, "distances_Å": {"Ru–C": 1.902}, "bond_order": 0.95, "relaxed_force_constant_N_per_m": 273, "ligand's_intrinsic_charge_e": -0.07}, {"ligand": "PEt3", "count": 1, "distances_Å": {"Ru–P": 2.367}, "bond_order": 0.51, "relaxed_force_constant_N_per_m": 148, "ligand's_intrinsic_charge_e": 0.33}], "angles_degrees": {"C–Ru–C": [92, 93, 137], "C–Ru–P": [89, 91, 173]}, "centre's_charge_e": {"intrinsic": 0.14, "Bader": 0.47}, "dipole_moment_D": 6.16, "highest_filled_level_eV": -6.0, "orbital_gap_eV": 3.99, "zero_point_energy_kJ_per_mol": 593.5, "entropy_at_298_K_J_per_mol_K": 592, "strongest_harmonic_infrared_bands_[cm⁻¹,km/mol]": [[770, 68], [2014, 1720], [2052, 617], [2128, 808], [3125, 77]], "atoms_Å": "Ru 0.000 0.000 0.000; C 0.547 0.107 1.802; O 0.867 -0.059 2.894; C -0.424 -1.354 -1.239; O -0.650 -2.326 -1.812; C 1.790 0.136 -0.627; O 2.854 0.256 -1.022; C -2.330 -2.234 2.234; C -3.025 -1.553 1.066; P -2.279 0.058 0.634; C -3.351 0.658 -0.720; C -2.910 2.013 -1.249; C -2.654 1.151 2.056; C -4.113 1.282 2.457; H -1.269 -2.374 2.025; H -2.413 -1.648 3.152; H -2.773 -3.212 2.427; H -2.945 -2.167 0.166; H -4.091 -1.410 1.262; H -4.391 0.678 -0.382; H -3.283 -0.099 -1.506; H -3.519 2.316 -2.102; H -1.867 1.980 -1.574; H -2.997 2.791 -0.488; H -2.050 0.774 2.885; H -2.224 2.124 1.804; H -4.544 0.320 2.739; H -4.213 1.947 3.316; H -4.721 1.698 1.652"}}, {"species": "CO", "name": "carbon monoxide", "formula": "CO", "smiles": "[C-]#[O+]", "spin": "singlet"}], "run_times": ["search over shapes, conformers and spins, with the learned potential OrbMol-v2, 3 runs (2 to 31 atoms): 11 to 518 s each on 4 vCPUs (AMD EPYC, Intel Xeon).", "PBE0-D3(BJ) relaxations and vibrations, in the DFT code, 2 runs (29 to 31 atoms): 910 to 1,638 s each on 16 vCPUs (AMD EPYC).", "single points in four functionals, with PBE0's charges and bond orders, in the DFT code, 2 runs (29 to 31 atoms): 213 to 307 s each on 16 vCPUs (AMD EPYC).", "PBE0-D3(BJ) relaxations and vibrations, in the DFT code (2 atoms): 6 s on 4 vCPUs (AMD EPYC).", "single points in four functionals, with PBE0's charges and bond orders, in the DFT code (2 atoms): 9 s on 4 vCPUs (AMD EPYC).", "PBE0 single points without and with spin–orbit coupling, in the DFT code, 2 runs (29 to 31 atoms): 26 to 31 s each on 16 vCPUs (AMD EPYC).", "CCSD(T) in a triple-zeta basis, and MP2 in a quadruple-zeta one, in the DFT code, 2 runs (29 to 31 atoms): 96 to 101 s each on one H200.", "PBE0 single points without and with spin–orbit coupling, in the DFT code (2 atoms): 3 s on 4 vCPUs (AMD EPYC).", "CCSD(T) in a triple-zeta basis, and MP2 in a quadruple-zeta one, in the DFT code (2 atoms): 3 s on 4 vCPUs (AMD EPYC).", "PBE0-D3(BJ) single points of the two unrelaxed fragments, in the DFT code (29 atoms): 52 s on 8 vCPUs (AMD EPYC)."]}